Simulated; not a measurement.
{"formula": "AgMn3(H2AsO4)(AsO4)2", "space_group": "C2/c", "property": "Bader charges", "method": {"name": "r²SCAN+U (U = 1.7 eV on Mn), with Bader's analysis of the density", "program": "our DFT code", "known_error": "In our tests on over 100 crystals, our DFT code's and VASP's mean charges of an element differed by 0.01 e in the median, and by about 0.3 e at most, in perchlorates, where our DFT code's match a calculation with all the electrons."}, "notes": ["A Bader charge is not an oxidation state: in a salt it's usually smaller, and in an alloy it also counts how the atoms share the space.", "Our own script averages the atoms' charges, and gives any maximum of the density on a bond between two like atoms of a non-metal or metalloid to those atoms.", "The remaining notes are on the crystal's structure and ground state.", "In our tests on oxides of divalent Mn or Ni, the gap in r²SCAN with a U was mostly too narrow, by up to 1.8 eV.", "r²SCAN+U can choose the wrong magnetic order, or give one to a crystal that really has none."], "caution": "The crystal's structure or ground state is in some doubt; see the notes after the results.", "values": {"mean_charges_e": {"Ag": 0.69, "Mn": 1.61, "H": 0.67, "As": 2.83, "O": -1.28}, "mean_basin_volumes_Å3": {"Ag": 19.2, "Mn": 10.2, "H": 1.3, "As": 7.6, "O": 14.5}}, "structure": {"cell": {"a": 12.411, "b": 12.693, "c": 6.916, "beta": 113.56}, "sites": [["Ag", "4e", 0, 0.0039, 0.25], ["Mn", "4e", 0, 0.712, 0.25], ["Mn", "8f", 0.1999, 0.1584, 0.6114], ["H", "8f", 0.1133, 0.4834, 0.2973], ["As", "4e", 0, 0.3183, 0.25], ["As", "8f", 0.2209, 0.1174, 0.1144], ["O", "8f", 0.0341, 0.247, 0.4697], ["O", "8f", 0.1145, 0.4002, 0.2692], ["O", "8f", 0.1357, 0.4093, 0.835], ["O", "8f", 0.1496, 0.0013, 0.0999], ["O", "8f", 0.1523, 0.1776, 0.8778], ["O", "8f", 0.2113, 0.1902, 0.311]], "relaxed_in": "r²SCAN+U (U = 1.7 eV on Mn)", "starting_structure": "a measured one from the Crystallography Open Database"}, "ground_state": {"method": "r²SCAN+U", "program": "our DFT code", "energy_above_hull_meV_per_atom": 0, "magnetic_order": "antiferromagnetic", "kind_of_order_is_decided_in_this_method": false}, "notes_on_the_results": {"notes": ["The remaining notes are on the crystal's structure and ground state.", "The magnetic order is undecided, since the lowest states are too close to rank with confidence.", "The gap depends on the order: in r²SCAN+U and on the same k-points, another state, with a net moment of 5.0 μB per formula unit, has a gap that is 0.14 eV narrower."]}, "run_times": {"this_property": ["Our DFT code, r²SCAN+U single point with Bader charges (42 atoms, 96 k-points, spin-polarised): 4.6 min on 16 vCPUs (AMD EPYC)."]}}